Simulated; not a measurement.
{"formula": "ZnCr2S4", "space_group": "Fd-3m", "property": "the optical frequencies, with the atoms that move in each", "method": {"name": "lattice dynamics at Γ, starting from the crystal as relaxed in HSE06", "program": "our DFT code", "run_in": "HSE06", "as_run": ["Our DFT code calculated the vibrations at Γ by perturbation theory in HSE06, for the relaxed crystal, in its magnetic order. The force constants come from a coarser k-mesh than usual, on which soft polar vibrations come out too soft."], "in_general": "The harmonic frequencies at the zone centre of the primitive cell are calculated in the ground state's own method and magnetic order, for a metal or an insulator. They leave out the longitudinal shift, anharmonicity and the rest of the zone, so they can't show that a crystal is stable. Against 15 or more crystals' measurements, r²SCAN's and HSE06's highest frequency was typically 2 or 3% off, more if soft. Our DFT code gives the force constants, or VASP the forces on displaced atoms, from which our own scripts take them. The scripts impose the crystal's symmetry and the acoustic sum rule, and find the modes."}, "notes": ["Our DFT code calculated the vibrations at Γ by perturbation theory in HSE06, for the relaxed crystal, in its magnetic order. The force constants come from a coarser k-mesh than usual, on which soft polar vibrations come out too soft."], "values": {"lowest_optical_vibration_at_Γ_in_cm⁻¹": 129, "highest_vibration_at_Γ_without_the_longitudinal_shift_in_cm⁻¹": 388}, "structure": {"origin_choice": 2, "cell": {"a": 10.017}, "sites": [["Zn", "8a", 0.125, 0.125, 0.125], ["Cr", "16d", 0.5, 0.5, 0.5], ["S", "32e", 0.2602, 0.2602, 0.2602]], "relaxed_in": "HSE06", "starting_structure": "a measured one from the Crystallography Open Database"}, "notes_on_the_results": {"notes": ["Optical vibrations at Γ in cm⁻¹, each with the element that has the largest share of its kinetic energy: 129 (×3, 54% Zn), 133 (×3, 88% Zn), 141 (×3, 56% Cr), 215 (×2, 73% Cr), 250 (×3, 100% S), 255 (×3, 47% Cr), 264 (×2, 100% S), 293 (×3, 95% S), 313 (×2, 73% S), 314 (73% Cr), 316 (×3, 56% S), 339 (×3, 53% Cr), 345 (×3, 94% S), 382 (73% S), 382 (×3, 57% S), 388 (100% S). In a polar crystal these are the transverse frequencies.", "Each element's frequency in cm⁻¹, if one of its atoms moved in every primitive cell, all in step, with the other atoms held, as a root mean square over sites and directions: Zn 163, Cr 269 and S 292. The root mean square of all the frequencies at Γ, with the three acoustic ones as zero, is 270 cm⁻¹."]}, "run_times": {"this_calculation": ["Our DFT code, HSE06 DFPT Γ-point phonons with their ground state (14 atoms, 16 k-points, spin-polarised): 4.4 min on 32 vCPUs (AMD EPYC)."]}}